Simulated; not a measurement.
{"formula": "CsUF5", "space_group": "Imma", "property": "electric field gradients and quadrupole couplings", "method": {"name": "r²SCAN+U (U = 1 eV on uranium)", "program": "dft", "known_error": "In our tests on 74 crystals, none a known magnet or with a U, 83 quadrupole couplings lay typically 10% from the measured ones, but small ones can be far off, and in four salts with nearly degenerate d orbitals Fe's Mössbauer splittings were mostly 1.6 to 3 times too large."}, "notes": ["The gradients are for atoms at rest. Vzz is the tensor's principal value of largest size. A coupling is the size of eQVzz/h, for the isotope's tabulated quadrupole moment Q (Stone, IAEA, INDC(NDS)-0833, 2021). A site's number counts its element's sites in the structure's order.", "Spin–orbit coupling is left out, which can move the gradients at and beside U. In our tests it moved some heavy elements' by next to nothing, and Bi's in Bi₂Se₃ by over half.", "The gradients are those of the magnetic state, whose order, uneven filling of the orbitals or slight distortion can give a site a gradient or an asymmetry that the structure's symmetry forbids. Where it makes a site's atoms differ, the largest is given. An NQR line leaves out the hyperfine field of that order, which would split it.", "The remaining notes are on the crystal's structure and ground state.", "The ground state's moments on uranium are the spins alone, without the orbital moments that spin–orbit coupling brings. The real moments on uranium, and their order, may be quite different, or they may vanish.", "In our tests on UO₂, CeO₂ and CeF₃, the gap in r²SCAN+U was about 1 to 3 eV too narrow (against the measured gaps in Chen and Kaltsoyannis, J. Phys. Chem. C 126, 11426, 2022; Lukens et al., Chemical Science, 2023; and Itoh et al., Journal of Luminescence, 2009).", "With spin–orbit coupling a gap in r²SCAN+U is usually too narrow, so it needn't be nearer the real one than the gap without.", "r²SCAN+U can choose the wrong magnetic order, or give one to a crystal that really has none."], "caution": "The crystal's structure or ground state is in some doubt; see the notes after the results.", "structure": {"cell": {"a": 8.717, "b": 8.893, "c": 8.613}, "sites": [["Cs", "4e", 0, 0.25, 0.4752], ["U", "4a", 0, 0, 0], ["F", "4e", 0, 0.25, 0.0757], ["F", "8f", 0.2454, 0, 0], ["F", "8h", 0, 0.0517, 0.7586]], "relaxed_in": "r²SCAN+U (U = 1 eV on uranium)", "starting_structure": "a calculated one from the Alexandria database"}, "values": {"sites": {"Cs": {"Vzz_1e21_V_per_m2": -6.12, "asymmetry": 0.6, "Vzz_axis": "along b", "isotope": "133Cs", "quadrupole_coupling_size_MHz": 0.507, "highest_NQR_line_MHz": 0.105}, "U": {"Vzz_1e21_V_per_m2": null}, "F1": {"Vzz_1e21_V_per_m2": 3.69, "asymmetry": 0.18}, "F2": {"Vzz_1e21_V_per_m2": -2.4, "asymmetry": 0.62}, "F3": {"Vzz_1e21_V_per_m2": -2.29, "asymmetry": 0.74}}}, "ground_state": {"method": "r²SCAN+U", "program": "dft", "energy_above_hull_meV_per_atom": 90, "magnetic_order": "antiferromagnetic", "kind_of_order_is_decided_in_this_method": false}, "notes_on_the_results": {"notes": ["In 10²¹ V/m², Vzz comes out as +31.5 (asymmetry 0.11) at U. That isn't given as a value, since the f shell may be partly filled, and this calculation can't be relied on for which of its orbitals are filled.", "The remaining notes are on the crystal's structure and ground state.", "The crystal lies 90 meV per atom above another structure of this formula, one built by analogy with a form of CsTbF₅, in space group Cmce.", "The magnetic order is undecided, since the lowest states are too close to rank with confidence.", "An order of the f orbitals strains the crystal by up to 0.2% and shifts atoms by up to 0.03 Å, which is averaged out in the structure that is given.", "The electrons with a U may settle in several states, and this is the lowest that a search found in this cell."]}, "run_times": {"this_property": ["r²SCAN+U single point with electric field gradients (14 atoms, 108 k-points, spin-polarised): 70 s on 16 vCPUs (Intel Xeon)."]}}